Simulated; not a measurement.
{"formula": "Np6PuN12", "space_group": "R-3", "property": "Mössbauer parameters", "of": {"nucleus": "237Np"}, "method": {"name": "r²SCAN", "program": "dft", "known_error": "In our tests its isomer shifts missed 6 measured ones by 6 mm/s on average, of a range of 92."}, "notes": ["The parameters are for atoms at rest. They are calculated with harder PAW data than usual. Velocities are for the γ ray of 59.54 keV. The coupling is eQVzz, for the ground level's tabulated quadrupole moment Q of +3886 mb (Stone, IAEA, INDC(NDS)-0833, 2021).", "The isomer shift is against NpAl₂, from the density at the nucleus by a straight line that is fitted to the measured shifts of 6 sites. So few sites, of which only one is in a metal, make the known error itself unsure. The one of Np(VI) was missed by 16 mm/s when it was left out of the fit. We haven't compared this nucleus's calculated couplings with measured ones.", "Spin–orbit coupling is left out, which can move the gradients at and beside Np and Pu. In our tests it moved some heavy elements' by next to nothing, and Bi's in Bi₂Se₃ by over half.", "The gradients are those of the magnetic state, whose order, uneven filling of the orbitals or slight distortion can give a site a gradient or an asymmetry that the structure's symmetry forbids.", "The remaining notes are on the crystal's structure and ground state.", "A partly filled 5f shell has several states in r²SCAN, and a calculation can end in one that is up to 0.1 eV per atom above the lowest, with another gap and another ranking of the magnetic orders. In our tests, r²SCAN's volumes for metals with moments on uranium, plutonium or americium ran from 6% too small to 15% too large.", "The ground state's moments on neptunium and plutonium are the spins alone, without the orbital moments that spin–orbit coupling brings. The real moments on neptunium and plutonium, and their order, may be quite different, and in many such metals they vanish.", "r²SCAN can give a metal moments that are too large, or that the real one lacks, and can choose the wrong order."], "structure": {"cell": {"a": 9.953, "c": 9.125}, "sites": [["Np", "18f", 0.0456, 0.2551, 0.6588], ["Pu", "3a", 0, 0, 0], ["N", "18f", 0.0294, 0.2254, 0.3999], ["N", "18f", 0.0396, 0.2122, 0.8899]], "relaxed_in": "r²SCAN", "starting_structure": "a calculated one from the Alexandria database"}, "values": {"sites": {"Np": {"isomer_shift_mm_per_s": -28, "quadrupole_coupling_mm_per_s": null}}}, "ground_state": {"method": "r²SCAN", "program": "dft", "energy_above_hull_meV_per_atom": 20, "magnetic_order": "ferromagnetic"}, "notes_on_the_results": {"notes": ["At Np the calculation gives a quadrupole coupling eQVzz of ±39.76 mm/s, from Vzz = ±20.3 and η = 1.00, with Vzz in 10²¹ V/m².", "No quadrupole coupling is given as a value, since the f shell may be partly filled, and this calculation can't be relied on for which of its orbitals are filled.", "No hyperfine field is given, since at Np it usually comes mostly from the 5f electrons' orbital moment, which needs spin–orbit coupling.", "The remaining notes are on the crystal's structure and ground state.", "Spin–orbit coupling, which is left out, splits the 5f bands of neptunium and plutonium, and DFT can miss strong correlation in them, so the real states at the Fermi level may be quite different."]}, "run_times": {"this_property": ["r²SCAN single point with electric field gradients, 2 runs (19 atoms, spin-polarised, 800 eV cutoff): 3.7 min (325 k-points) and 12 min (800 k-points) on 16 vCPUs (AMD EPYC)."]}}